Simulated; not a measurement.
{"material": "amorphous SiO₂/largely crystalline HfO₂ with an oxide layer of 50% Ba and 50% Dy", "family": "dipole layers between amorphous silica and largely crystalline hafnia", "design": {"dopant": "Dy", "codopant": "Ba", "share": 50}, "added_cations_1e14_per_cm2": {"Ba": 3.63, "Dy": 3.63}, "method": "Learned potentials made this structure. NEP89 quenched the two films, and PET-MAD relaxed them, and then, with every mass set to 25 u, melted the middle of the stack at 5000 K, held it at 3200 K for 4.5 ps, cooled it to 1400 K in 9 ps and then to 100 K, and relaxed it. r²SCAN in our DFT code at 500 eV (PAW, Γ point, dipole correction) then relaxed it for up to 12 steps, towards 0.12 eV/Å. Atoms tagged 0 stayed where the potentials put them, and those tagged 2 moved as one body. The undoped stacks' and crystalline oxides' values were calculated beforehand in our DFT code, with the same PAW files. A threshold shift is the vacuum step of a blank, which is the same stack with a layer of HfO₂, less this stack's. The learned potential is poor for open 4f shells, so it melted Y in place of Dy, and only the DFT relaxation tells the two apart. There Dy is trivalent, with its 4f electrons held in the core, so their levels are left out of the gap.", "check_against_measurements": "This method missed its check: for six elements, differences between mean shifts were 0.32 V off, where 0.25 was allowed and predicting no change gives 0.44. That supports a large change's direction, and not its size. The other quantities are unchecked. No measured shift was compared for Ba. Measured with Dy alone, in other stacks: about −0.25 V from a 1 nm cap, of which an unknown share reached the interface (Van Elshocht et al., Journal of Vacuum Science and Technology B 27, 209, 2009).", "limits": "There is no silicon channel, gate metal or fixed charge, and the layer was put at the interface by hand. The potentials have no explicit long-range electrostatics. PET-MAD's energies favour large dipoles more than r²SCAN's do, so it probably exaggerates differences between layers. The slab's free faces can set its gap. The melt's height is fixed by an assumed volume for each oxide, which the added thickness mostly repeats.", "note": "This is one small glass. Its step scatters from glass to glass by 0.6 to 1.2 V, depending on the layer, so only the mean of many is a prediction. A state's shares are as our DFT code divides it among the atoms, and another division would give other shares.", "caution": "Some of these results are doubtful; see the notes after them.", "zero_of_the_shifts": "The blank only adds HfO₂ to HfO₂, which should shift nothing, yet its vacuum step lies 0.26 ± 0.05 V from that of the stack with no layer, for an unknown cause. So the zero of these shifts is unsure by about that much, and those from the blank were mostly more negative than the measured ones.", "threshold_shift_of_all_cells_V": {"mean": -0.98, "standard_error": 0.08, "cells": 128, "mean_from_the_stack_with_no_layer": -0.715}, "r2SCAN": {"vacuum_step_hafnia_less_silica_eV": 1.095, "slab_gap_eV": 3.072, "highest_filled_state_shares": {"O": 0.95, "Si": 0.0, "Hf": 0.03, "Ba": 0.01, "Dy": 0.01}, "lowest_empty_state_shares": {"O": 0.68, "Si": 0.28, "Hf": 0.0, "Ba": 0.01, "Dy": 0.02}, "threshold_shift_V": -2.68, "largest_force_left_eV_per_angstrom": 0.065, "dopants": {"Ba": {"effective_coordination_number": 4.92, "oxygen_bond_angstrom": 2.636, "share_of_its_oxygens_on_Si": 0.29, "share_of_its_oxygens_on_Hf": 0.71}, "Dy": {"effective_coordination_number": 5.31, "oxygen_bond_angstrom": 2.24, "share_of_its_oxygens_on_Si": 0.55, "share_of_its_oxygens_on_Hf": 0.45}}, "Si_O_Si_bridges": 45, "oxygens_on_one_Si": 7, "O_O_bonds": 0}, "structure_from_the_learned_potentials": {"cell_angstrom": [10.5, 10.5, 29.0], "elements": "O O Si O O O O Si O O O Si O O O Si O Si Si O O O O O O O Si O Si Si O O O Si O O Si O Si O Si O O O O Si O O Si O Si O O O O Si O O Si O O Si Si O O Si Si O Si Si O O O Hf O Hf O Hf Hf Hf Hf Hf O O O O O Hf O O O O O O O Hf O Hf O Hf O Hf O O Hf O Hf O Hf O O O Hf O O O O Hf O O O O O Hf O Hf Hf O O O Hf O Hf O O O O Hf O Hf O O O O Ba O O Ba Dy Ba O O Dy Ba O Dy O O O Dy O O", "tags": "011101100111100111110100110110010101000001100110000011000111101100001101111222121222221211121211222122211122121111222122121211211211111122222121111111111111111111", "positions_angstrom": [[8.967, 6.445, 8.057], [10.188, 9.9, 12.572], [1.625, 3.028, 11.709], [5.141, 6.703, 9.631], [9.405, 0.626, 7.943], [1.05, 7.86, 10.328], [9.348, 4.986, 10.256], [9.169, 3.607, 6.188], [5.308, 5.463, 5.23], [5.436, 2.894, 13.171], [7.906, 9.324, 12.033], [6.826, 8.443, 11.189], [4.752, 5.064, 11.668], [7.286, 8.563, 7.821], [1.901, 3.538, 7.47], [1.184, 0.07, 12.846], [7.17, 0.698, 9.331], [2.041, 4.326, 8.864], [8.741, 0.249, 9.354], [2.96, 9.506, 9.632], [4.008, 9.13, 7.31], [3.605, 4.756, 9.035], [6.119, 5.39, 7.662], [0.86, 5.498, 8.731], [5.805, 9.335, 10.331], [7.204, 1.204, 12.508], [3.455, 10.267, 8.305], [8.31, 4.254, 12.677], [2.386, 8.546, 10.788], [6.698, 5.622, 6.11], [3.082, 10.198, 5.148], [9.223, 0.827, 10.782], [2.336, 0.606, 7.482], [8.745, 0.456, 12.364], [7.866, 4.524, 5.763], [9.255, 1.353, 13.636], [9.377, 0.523, 6.316], [7.292, 7.122, 5.754], [1.704, 3.716, 5.868], [3.676, 7.601, 5.014], [1.979, 0.696, 5.887], [2.169, 9.46, 12.131], [5.911, 7.426, 12.057], [3.804, 6.419, 7.194], [4.608, 0.813, 8.828], [4.361, 4.165, 12.97], [5.024, 1.111, 11.257], [8.884, 2.026, 5.864], [8.414, 7.812, 8.732], [9.402, 3.874, 7.773], [4.685, 5.792, 8.385], [0.396, 0.261, 5.739], [1.794, 3.329, 10.122], [2.926, 3.442, 12.619], [2.661, 4.949, 5.305], [9.754, 5.168, 8.678], [0.123, 4.007, 5.506], [0.366, 3.874, 12.216], [5.598, 1.276, 12.762], [5.122, 0.385, 13.984], [7.782, 7.444, 10.24], [7.172, 8.71, 6.187], [9.572, 4.837, 11.915], [1.401, 1.459, 12.028], [8.358, 9.813, 5.818], [4.127, 9.036, 5.693], [3.829, 6.07, 5.611], [2.122, 2.226, 5.311], [4.77, 6.592, 11.202], [5.691, 0.416, 9.945], [5.762, 9.239, 5.521], [9.241, 9.115, 9.332], [0.168, 3.051, 16.504], [7.418, 3.059, 17.689], [1.881, 7.071, 18.134], [3.914, 9.433, 22.451], [0.412, 5.551, 23.931], [2.161, 1.596, 23.554], [3.666, 8.323, 17.907], [7.409, 4.189, 22.461], [5.862, 5.782, 19.76], [2.162, 6.848, 23.559], [9.152, 5.599, 21.979], [7.414, 7.996, 23.986], [9.15, 0.348, 21.968], [0.412, 7.994, 23.981], [3.812, 9.623, 20.304], [0.411, 4.185, 22.456], [7.426, 9.983, 20.242], [7.492, 7.054, 20.06], [3.951, 1.612, 19.968], [5.664, 8.318, 22.17], [3.915, 4.443, 20.306], [2.161, 5.598, 21.975], [9.346, 9.58, 18.374], [0.407, 8.252, 18.842], [7.409, 2.744, 23.983], [7.411, 9.434, 22.451], [9.158, 3.072, 22.167], [9.113, 5.696, 19.854], [9.161, 8.318, 22.167], [0.41, 9.434, 22.452], [7.406, 0.302, 23.925], [0.33, 4.378, 20.257], [7.492, 8.258, 18.24], [0.419, 9.648, 20.384], [9.157, 1.598, 23.553], [5.66, 3.072, 22.169], [2.188, 0.492, 19.771], [5.663, 5.6, 21.977], [2.169, 1.861, 18.166], [4.066, 6.848, 19.471], [0.382, 3.093, 18.537], [9.926, 6.271, 12.586], [3.913, 0.299, 23.924], [2.163, 3.069, 22.164], [0.412, 2.742, 23.976], [9.277, 0.421, 19.868], [5.659, 0.349, 21.965], [3.912, 7.993, 23.981], [9.074, 4.372, 18.248], [2.162, 8.319, 22.167], [7.456, 4.47, 20.372], [5.663, 6.848, 23.564], [0.458, 1.624, 20.002], [3.844, 3.141, 18.62], [5.659, 1.594, 23.554], [8.916, 1.852, 18.501], [2.145, 4.357, 18.395], [0.403, 0.301, 23.924], [5.499, 0.222, 19.853], [5.751, 4.217, 18.403], [2.249, 5.808, 19.788], [0.42, 6.883, 20.256], [9.331, 7.055, 18.115], [6.05, 1.514, 18.352], [7.408, 5.552, 23.941], [9.16, 6.849, 23.563], [3.908, 2.741, 23.983], [3.912, 4.185, 22.458], [2.159, 0.346, 21.971], [7.464, 9.19, 16.445], [3.911, 5.551, 23.933], [1.944, 9.575, 18.319], [9.691, 5.493, 16.054], [7.449, 1.759, 16.069], [1.533, 0.059, 14.386], [3.676, 8.609, 14.345], [5.241, 5.28, 16.343], [2.39, 2.286, 15.44], [3.397, 7.41, 11.417], [4.019, 7.118, 16.394], [7.664, 2.91, 14.165], [9.676, 0.364, 16.085], [7.328, 4.333, 15.956], [9.837, 8.019, 11.484], [6.394, 6.632, 17.828], [4.263, 3.266, 16.659], [3.909, 9.823, 16.489], [5.889, 0.165, 16.466], [5.607, 9.248, 18.425], [4.373, 5.046, 14.271]]}, "structure_after_r2SCAN": {"cell_angstrom": [10.5, 10.5, 29.0], "elements": "O O Si O O O O Si O O O Si O O O Si O Si Si O O O O O O O Si O Si Si O O O Si O O Si O Si O Si O O O O Si O O Si O Si O O O O Si O O Si O O Si Si O O Si Si O Si Si O O O Hf O Hf O Hf Hf Hf Hf Hf O O O O O Hf O O O O O O O Hf O Hf O Hf O Hf O O Hf O Hf O Hf O O O Hf O O O O Hf O O O O O Hf O Hf Hf O O O Hf O Hf O O O O Hf O Hf O O O O Ba O O Ba Dy Ba O O Dy Ba O Dy O O O Dy O O", "tags": "011101100111100111110100110110010101000001100110000011000111101100001101111222121222221211121211222122211122121111222122121211211211111122222121111111111111111111", "positions_angstrom": [[8.967, 6.445, 8.057], [10.216, 9.923, 12.511], [1.677, 3.034, 11.716], [5.145, 6.738, 9.594], [9.405, 0.626, 7.943], [1.059, 7.81, 10.306], [9.366, 5.011, 10.247], [9.169, 3.607, 6.188], [5.308, 5.463, 5.23], [5.498, 2.931, 13.107], [7.935, 9.331, 12.017], [6.841, 8.457, 11.198], [4.812, 5.04, 11.555], [7.286, 8.563, 7.821], [1.901, 3.538, 7.47], [1.226, 0.049, 12.812], [7.177, 0.664, 9.309], [2.039, 4.323, 8.872], [8.752, 0.234, 9.345], [2.956, 9.474, 9.601], [4.008, 9.13, 7.31], [3.605, 4.758, 9.018], [6.119, 5.39, 7.662], [0.86, 5.498, 8.731], [5.799, 9.351, 10.365], [7.257, 1.237, 12.343], [3.455, 10.267, 8.305], [8.325, 4.278, 12.604], [2.395, 8.508, 10.758], [6.698, 5.622, 6.11], [3.082, 10.198, 5.148], [9.279, 0.846, 10.726], [2.336, 0.606, 7.482], [8.791, 0.496, 12.308], [7.866, 4.524, 5.763], [9.286, 1.408, 13.553], [9.377, 0.523, 6.316], [7.292, 7.122, 5.754], [1.704, 3.716, 5.868], [3.676, 7.601, 5.014], [1.979, 0.696, 5.887], [2.186, 9.442, 12.072], [5.935, 7.417, 12.045], [3.804, 6.419, 7.194], [4.608, 0.813, 8.828], [4.432, 4.202, 12.909], [5.022, 1.164, 11.218], [8.884, 2.026, 5.864], [8.414, 7.812, 8.732], [9.402, 3.874, 7.773], [4.685, 5.792, 8.385], [0.396, 0.261, 5.739], [1.818, 3.312, 10.115], [2.984, 3.488, 12.588], [2.661, 4.949, 5.305], [9.754, 5.168, 8.678], [0.123, 4.007, 5.506], [0.404, 3.879, 12.184], [5.676, 1.324, 12.69], [5.267, 0.425, 13.922], [7.779, 7.454, 10.231], [7.172, 8.71, 6.187], [9.614, 4.844, 11.903], [1.476, 1.463, 12.044], [8.358, 9.813, 5.818], [4.127, 9.036, 5.693], [3.829, 6.07, 5.611], [2.122, 2.226, 5.311], [4.802, 6.588, 11.175], [5.698, 0.424, 9.945], [5.762, 9.239, 5.521], [9.26, 9.104, 9.308], [0.442, 3.024, 16.35], [7.645, 3.125, 17.595], [2.141, 7.112, 17.98], [4.17, 9.466, 22.266], [0.668, 5.585, 23.745], [2.417, 1.629, 23.369], [3.894, 8.396, 17.789], [7.665, 4.222, 22.276], [6.11, 5.84, 19.605], [2.418, 6.882, 23.374], [9.408, 5.632, 21.794], [7.67, 8.03, 23.8], [9.406, 0.381, 21.782], [0.668, 8.027, 23.796], [4.06, 9.643, 20.084], [0.667, 4.219, 22.271], [7.672, 10.01, 20.053], [7.753, 7.098, 19.879], [4.195, 1.646, 19.834], [5.92, 8.351, 21.985], [4.17, 4.486, 20.128], [2.417, 5.631, 21.79], [9.581, 9.608, 18.206], [0.645, 8.279, 18.668], [7.665, 2.777, 23.798], [7.667, 9.468, 22.266], [9.414, 3.105, 21.982], [9.37, 5.73, 19.672], [9.417, 8.352, 21.982], [0.666, 9.467, 22.267], [7.662, 0.335, 23.74], [0.592, 4.419, 20.064], [7.744, 8.296, 18.072], [0.67, 9.682, 20.197], [9.413, 1.631, 23.368], [5.916, 3.105, 21.984], [2.434, 0.521, 19.612], [5.919, 5.634, 21.792], [2.449, 1.895, 18.027], [4.321, 6.897, 19.31], [0.649, 3.123, 18.38], [9.991, 6.27, 12.578], [4.169, 0.332, 23.739], [2.419, 3.102, 21.979], [0.668, 2.775, 23.791], [9.52, 0.449, 19.706], [5.915, 0.382, 21.78], [4.168, 8.026, 23.796], [9.346, 4.404, 18.061], [2.418, 8.352, 21.982], [7.714, 4.487, 20.153], [5.919, 6.881, 23.378], [0.704, 1.652, 19.811], [4.122, 3.17, 18.484], [5.915, 1.628, 23.369], [9.128, 1.894, 18.374], [2.411, 4.39, 18.22], [0.659, 0.334, 23.738], [5.745, 0.263, 19.698], [5.978, 4.289, 18.24], [2.496, 5.836, 19.617], [0.659, 6.919, 20.078], [9.582, 7.082, 17.911], [6.27, 1.592, 18.235], [7.664, 5.585, 23.756], [9.416, 6.882, 23.378], [4.164, 2.774, 23.798], [4.168, 4.218, 22.272], [2.415, 0.379, 21.786], [7.695, 9.228, 16.265], [4.167, 5.584, 23.748], [2.166, 9.624, 18.134], [9.971, 5.455, 15.878], [7.655, 1.81, 15.991], [1.57, -0.05, 14.344], [3.84, 8.607, 14.266], [5.452, 5.336, 16.224], [2.703, 2.039, 15.454], [3.418, 7.384, 11.385], [4.251, 7.198, 16.258], [7.693, 2.945, 14.125], [9.854, 0.428, 15.988], [7.537, 4.384, 15.823], [9.857, 8.018, 11.483], [6.635, 6.687, 17.655], [4.528, 3.288, 16.495], [4.104, 9.911, 16.342], [6.119, 0.195, 16.369], [5.864, 9.314, 18.229], [4.506, 5.159, 14.147]]}, "notes_on_the_results": {"known_limit": "Where our DFT code holds a lanthanide's 4f shell in the core, it uses pslibrary's PAW files with an added f projector. That projector was set by agreement with VASP, so a repeat in VASP isn't wholly independent. "}, "run_times": ["melt and quench of 2 cells with the learned potential PET-MAD, 64 runs (162 atoms): 2,044 to 5,319 s each on 4 vCPUs (AMD EPYC, Intel Xeon).", "r²SCAN relaxation in our DFT code, 128 runs (162 atoms): 120 to 1,355 s each on 16 vCPUs (AMD EPYC, Intel Xeon).", "HSE06 single point in our DFT code, 4 runs (162 atoms): 487 to 841 s each on 16 vCPUs (AMD EPYC)."]}